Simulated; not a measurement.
{"material": "amorphous As₃₅Te₆₀Se₅", "family": "infrared chalcogenide glasses", "design": {"base": "Te", "second": "Se", "second_percent": 5, "third": "As", "third_percent": 35, "fourth": null, "fourth_percent": 0}, "nominal_atomic_percent": {"As": 35.0, "Se": 5.0, "Te": 60.0}, "method": "A learned potential (a NEP) cooled 6 melts of about 100 atoms (starting temperature 1200 K) at 0.7 K/ps, under 0.3 GPa, and another, PET-MAD, annealed them. r²SCAN+rVV10 then relaxed each glass's atoms and volume at 0 K. The melts were cooled under a load, which was chosen to bring six trial glasses near their measured densities. So fast a quench leaves more disorder than a real glass has, and the composition may really crystallise or unmix. VASP then calculated the cells in r²SCAN+rVV10 at one k-point, without spin. A cell counts as relaxed if no force is over 0.15 eV/Å. A learned potential proposes how the ions follow a strain or a field, and directions in which it slides are pinned. That can leave one cell's modulus a fifth too high. The moduli are Voigt's averages, an upper bound. Neighbours are counted within 0.4 Å of the sum of their covalent radii but not across four-membered rings, and their means are over the atoms. The mean bond length averages each kind of bond's median. The formation energy is from the elements' crystals and molecules, whose runs had their own cutoff and k-meshes, with no correction. The electrons' responses are plain r²SCAN's. The spectrum is of independent electrons on a finer mesh, with the empty bands raised by HSE06's shift. Tauc's line is fitted where α is 100,000 to 400,000 per cm. The index is at 1550 nm, from that spectrum alone. The index leaves out the defects' absorption, below the Tauc gap or under 0.25 eV in r²SCAN. A nearly gapless cell's index can be a fifth from the others'.", "check_against_measurements": {"summary": "Against measurements on chalcogenide films and glasses, this method's mean error, and its root-mean-square error in a change, were: density 3% low and 4% (32 cases, and 1 with no value); Young's modulus 14% low and 20% (32 cases); index 7% high and 11% (18 cases); dielectric constant κ 4% high and 24% (8 cases, and 2 with no value); Tauc gap 22% low and 29% (27 cases). Over amorphous materials of all sorts, they were 1% high and 2% for 50 bond lengths, and 1% high and 13% for 53 coordination numbers. Between like materials the Tauc gap did no better than predicting no change. There were too few cases to judge dielectric constant κ. No formation energy or thermal conductivity was compared.", "properties": {"density": {"bar": "met", "least_change_taken_as_resolved": "10%"}, "Young's modulus": {"bar": "missed, with an error in a change of 20%, against a bar of 13% and 44% for predicting no change", "least_change_taken_as_resolved": "22%"}, "refractive index": {"bar": "missed, with an error in a change of 11%, against a bar of 3.5% and 22% for predicting no change", "least_change_taken_as_resolved": "13%"}, "mean bond length": {"bar": "missed, with an error in a change of 2.7% among films, against a bar of 2% and 22% for predicting no change", "least_change_taken_as_resolved": "4%"}, "mean coordination number": {"bar": "missed, with an error in a change of 13% (15% among films), against a bar of 10% and 69% for predicting no change", "least_change_taken_as_resolved": "17%"}}, "failed": {"Tauc gap, between like materials": "an error in a change of 29%, against a bar of 9% and 24% for predicting no change"}}, "remarks": ["Tauc's line is fitted to the cells' mean r²SCAN spectrum of independent electrons, raised by that much, where α is 100,000 to 400,000 cm⁻¹."], "caution": "Some of these results are doubtful; see the notes after them.", "density_g_per_cm3": {"mean": 5.335, "standard_error": 0.023, "cells": 6}, "youngs_modulus_gpa": {"mean": 18.751, "standard_error": 0.331, "cells": 6}, "refractive_index": {"mean": 4.391, "standard_error": 0.105, "cells": 4}, "static_dielectric_constant": {"mean": 26.32, "standard_error": 0.778, "cells": 2}, "tauc_gap_ev": {"mean": 0.69, "standard_error": 0.061, "cells": 4}, "mean_coordination": {"mean": 2.443, "standard_error": 0.014, "cells": 6}, "mean_bond_length_angstrom": {"mean": 2.658, "standard_error": 0.005, "cells": 6}, "formation_energy_ev_per_atom": {"mean": 0.107, "standard_error": 0.003, "cells": 6}, "reuss_lower_bound_on_youngs_modulus_gpa": 17.076, "neighbours": {"As": {"As": {"number": 1.038, "median_distance_angstrom": 2.503}, "Se": {"number": 0.267, "median_distance_angstrom": 2.422}, "Te": {"number": 1.738, "median_distance_angstrom": 2.651}}, "Se": {"As": {"number": 1.867, "median_distance_angstrom": 2.422}, "Te": {"number": 0.133, "median_distance_angstrom": 2.633}}, "Te": {"As": {"number": 1.014, "median_distance_angstrom": 2.651}, "Te": {"number": 1.106, "median_distance_angstrom": 2.823}}}, "spectrum": {"note": "Near and below the gap it includes the defect states that so fast a quench leaves.", "photon_energy_ev": [0.2, 0.7, 1.2, 1.7, 2.2, 2.7, 3.2, 3.7], "epsilon_2": [0.0, 2.457, 7.212, 12.897, 16.006, 16.225, 14.873, 12.9]}, "notes_on_the_results": {"remarks": ["Cell 1 gave no response to a field. Its Born charges missed their sum rule by over 0.1 e an atom, as a stalled run's can, and it is left out.", "Cell 3 gave no response to a field. Its gap in r²SCAN is under 0.25 eV, which is too narrow for a finite field.", "Cell 4's response to a field is kept, but is doubtful. Its gap in r²SCAN is under 0.25 eV on the spectrum's finer mesh, and defect levels often inflate such a cell's ε∞, which here is 18.3.", "Where a cell's gap on that mesh is over 0.25 eV, ε∞ is 16.2.", "HSE06's highest filled and lowest empty levels at Γ, which may be a defect's, lie 0.63, 1.04, 0.44, 0.72 eV apart in the cells. It puts the six levels on each side of the gap 0.33 eV further apart, on average, than r²SCAN does.", "The cells' own indices are 4.689, 4.261, 4.310, 4.298, and those cells' mean density is 5.308 g/cm³.", "These cells' mean spectrum absorbs at the index's wavelength (α is about 30,000 cm⁻¹), so that figure is the real part."]}, "run_times": ["melt and quench on a learned NEP in LAMMPS, and an anneal on PET-MAD-S 1.6, 6 runs (98 to 102 atoms): 793 to 1,327 s each on 4 vCPUs (AMD EPYC).", "r²SCAN+rVV10 relaxation in VASP, 6 runs (98 to 102 atoms): 864 to 3,779 s each on 16 vCPUs (AMD EPYC, Intel Xeon).", "r²SCAN response to a field in VASP, 3 runs (98 to 102 atoms): 5,175 to 9,493 s each on 16 vCPUs (AMD EPYC).", "r²SCAN+rVV10 elastic constants in VASP, 6 runs (98 to 102 atoms): 1,011 to 1,809 s each on 16 vCPUs (AMD EPYC, Intel Xeon).", "HSE06 levels in VASP, 4 runs (98 to 102 atoms): 179 to 347 s each on 16 vCPUs (AMD EPYC, Intel Xeon).", "r²SCAN optical spectrum in VASP, 4 runs (98 to 102 atoms): 499 to 965 s each on 16 vCPUs (AMD EPYC, Intel Xeon).", "r²SCAN+rVV10 force constants in VASP, 2 runs (102 atoms): 600 to 1,936 s each on 16 vCPUs (AMD EPYC).", "r²SCAN response to a field in VASP, with no result: 125 s on 16 vCPUs (AMD EPYC)."]}